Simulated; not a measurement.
{"material": "amorphous SiO₂/largely crystalline HfO₂ with an oxide layer of 50% Dy and 50% In, at 3.6×10¹⁴ cations/cm²", "family": "thinner and thicker dipole layers between amorphous silica and largely crystalline hafnia", "design": {"dopant": "Dy", "codopant": "In", "share": 50, "cations": 4}, "added_cations_1e14_per_cm2": {"Dy": 1.81, "In": 1.81}, "method": "Learned potentials made this structure. NEP89 quenched the two films, and PET-MAD relaxed them, and then, with every mass set to 25 u, melted the middle of the stack at 5000 K, held it at 3200 K for 4.5 ps, cooled it to 1400 K in 9 ps and then to 100 K, and relaxed it. r²SCAN in our DFT code at 500 eV (PAW, Γ point, dipole correction) then relaxed it for up to 12 steps, towards 0.12 eV/Å. Atoms tagged 0 stayed where the potentials put them, and those tagged 2 moved as one body. The undoped stacks' and crystalline oxides' values were calculated beforehand in our DFT code, with the same PAW files. A threshold shift is the vacuum step of a blank, which is the same stack with a layer of HfO₂, less this stack's. The learned potential is poor for open 4f shells, so it melted Y in place of Dy, and only the DFT relaxation tells the two apart. There Dy is trivalent, with its 4f electrons held in the core, so their levels are left out of the gap. The blank's layer has as many cations as this one. What HSE06 adds to the blank is taken from a blank with eight. No cell was tested for whether bonds still join the silica to the hafnia.", "check_against_measurements": "At this dose the method failed its check. With La, Al and Y, mean shifts from the blank were 0.165 V off, where predicting no shift gives 0.166, though the three came out in the measured order. From the stack with no layer, which wasn't the check's zero, they were 0.05 V off. The measured values were interpolated or scaled from other doses, and the other elements and quantities are unchecked at this one. Measured with Dy alone, in other stacks: about −0.25 V from a 1 nm cap, of which an unknown share reached the interface (Van Elshocht et al., Journal of Vacuum Science and Technology B 27, 209, 2009). No measured shift was compared for In.", "limits": "There is no silicon channel, gate metal or fixed charge, and the layer was put at the interface by hand. The potentials have no explicit long-range electrostatics. PET-MAD's energies favour large dipoles more than r²SCAN's do, so it probably exaggerates differences between layers. The slab's free faces can set its gap. The melt's height is fixed by an assumed volume for each oxide, which the added thickness mostly repeats.", "note": "This is one small glass. Its step scatters from glass to glass by 0.6 to 1.2 V, depending on the layer, so only the mean of many is a prediction. A state's shares are as our DFT code divides it among the atoms, and another division would give other shares.", "caution": "Some of these results are doubtful; see the notes after them.", "zero_of_the_shifts": "The blank only adds HfO₂ to HfO₂, which should shift nothing, yet its vacuum step lies 0.21 ± 0.05 V from that of the stack with no layer, for an unknown cause. So the zero of these shifts is unsure by about that much, and those from the blank were mostly more negative than the measured ones. This layer's mean shift is negative from the blank and positive from the stack with no layer, so the calculation doesn't show which way it moves a threshold.", "threshold_shift_of_all_cells_V": {"mean": -0.118, "standard_error": 0.064, "cells": 128, "mean_from_the_stack_with_no_layer": 0.095}, "r2SCAN": {"vacuum_step_hafnia_less_silica_eV": -1.582, "slab_gap_eV": 3.319, "highest_filled_state_shares": {"O": 0.96, "Si": 0.03, "Hf": 0.0, "Dy": 0.0, "In": 0.01}, "lowest_empty_state_shares": {"O": 0.47, "Si": 0.04, "Hf": 0.0, "Dy": 0.0, "In": 0.48}, "threshold_shift_V": 0.333, "largest_force_left_eV_per_angstrom": 0.114, "dopants": {"Dy": {"effective_coordination_number": 6.28, "oxygen_bond_angstrom": 2.291, "share_of_its_oxygens_on_Si": 0.43, "share_of_its_oxygens_on_Hf": 0.79}, "In": {"effective_coordination_number": 3.81, "oxygen_bond_angstrom": 2.073, "share_of_its_oxygens_on_Si": 0.62, "share_of_its_oxygens_on_Hf": 0.5}}, "Si_O_Si_bridges": 41, "oxygens_on_one_Si": 14, "O_O_bonds": 0}, "structure_from_the_learned_potentials": {"cell_angstrom": [10.5, 10.5, 28.0], "elements": "O O O O O O O O O O Si O O Si O Si O Si Si Si O O Si O Si Si O O O O O O O O O Si Si Si Si O O O O Si Si Si Si O O O O O O Si O Si Si Si O Si Si O O O Si O O O O O O O Hf O O Hf O O O Hf Hf O Hf O Hf Hf Hf Hf O Hf O O Hf O O O Hf Hf Hf O O O O O O O O O O O O Hf Hf O Hf Hf O O O Hf O O Hf O O O O O Hf O O O O O O Hf O O Hf O O O O Hf Dy O Dy O O In In O O O", "tags": "0000001010011001100101110011100000010111111100110101001010111010101111111112112222111122112121221122222111122212112212111111212121221221221122221111111111", "positions_angstrom": [[5.554, 1.892, 6.359], [6.562, 4.452, 5.851], [10.26, 9.547, 7.796], [0.335, 1.472, 8.915], [4.855, 10.169, 7.723], [3.696, 0.195, 5.383], [1.874, 4.16, 15.112], [0.95, 10.071, 5.47], [1.704, 7.781, 12.007], [6.982, 8.707, 7.824], [5.445, 3.518, 6.653], [2.444, 5.246, 12.564], [1.978, 0.342, 12.017], [2.313, 3.588, 6.287], [0.058, 5.784, 8.062], [3.431, 7.683, 9.731], [0.009, 4.989, 13.443], [0.138, 5.9, 6.447], [1.889, 1.726, 8.519], [2.961, 6.807, 12.345], [4.656, 7.613, 8.628], [2.104, 6.851, 9.26], [10.062, 9.722, 14.018], [7.972, 3.364, 9.281], [2.177, 0.62, 5.843], [10.296, 10.442, 9.125], [8.829, 2.47, 11.474], [2.164, 1.545, 14.339], [6.601, 1.492, 10.458], [8.821, 9.131, 5.766], [3.919, 3.954, 6.195], [5.776, 3.847, 8.243], [0.394, 7.495, 6.098], [2.238, 0.575, 7.451], [6.264, 9.827, 5.583], [3.076, 0.215, 10.826], [7.304, 8.705, 6.211], [1.251, 1.421, 13.014], [0.638, 6.15, 9.549], [1.305, 6.525, 15.381], [8.771, 0.507, 9.512], [6.728, 5.355, 10.489], [3.092, 9.266, 10.036], [1.025, 4.476, 12.208], [7.601, 5.665, 6.293], [6.919, 4.729, 9.047], [6.023, 0.153, 11.21], [3.702, 7.038, 13.748], [7.612, 5.646, 7.916], [3.958, 6.966, 11.091], [9.173, 5.46, 5.846], [6.748, 10.366, 12.591], [2.057, 3.175, 7.834], [10.387, 9.056, 6.254], [0.417, 9.63, 10.356], [5.102, 0.3, 6.239], [6.04, 3.471, 14.54], [5.566, 8.991, 8.589], [0.694, 4.909, 10.655], [0.303, 8.364, 11.385], [8.143, 1.912, 10.084], [7.103, 7.134, 5.756], [6.192, 3.982, 17.741], [1.957, 2.213, 5.42], [0.516, 5.126, 15.036], [1.336, 4.87, 5.937], [5.945, 9.449, 10.092], [6.042, 3.927, 13.024], [1.148, 2.877, 12.295], [10.211, 7.21, 10.387], [2.829, 1.445, 9.791], [4.462, 0.462, 11.576], [4.845, 2.668, 16.98], [9.912, 1.894, 16.998], [8.31, 7.033, 18.973], [1.325, 7.246, 21.085], [4.801, 9.435, 15.154], [1.2, 4.53, 18.507], [8.325, 5.88, 22.561], [10.075, 4.581, 22.19], [4.827, 1.996, 21.088], [4.827, 5.877, 22.557], [10.11, 5.705, 18.377], [8.264, 1.782, 18.969], [3.33, 5.612, 15.077], [8.286, 8.379, 17.355], [6.573, 9.829, 22.187], [6.578, 4.584, 22.188], [0.939, 9.327, 14.928], [6.585, 0.358, 18.531], [6.574, 8.357, 20.795], [3.427, 4.011, 17.506], [1.324, 1.995, 21.089], [1.403, 7.048, 18.693], [1.324, 8.686, 22.61], [8.323, 0.628, 22.564], [4.916, 8.385, 16.929], [10.026, 0.488, 18.5], [10.073, 9.831, 22.188], [3.076, 3.106, 20.803], [10.075, 3.107, 20.802], [8.322, 8.686, 22.607], [4.828, 3.437, 22.614], [8.272, 9.722, 18.866], [1.215, 9.689, 18.586], [3.645, 6.648, 16.727], [4.932, 4.411, 15.328], [4.822, 0.627, 22.56], [10.075, 8.356, 20.798], [3.075, 8.358, 20.798], [5.354, 2.017, 14.913], [8.324, 7.245, 21.082], [2.975, 5.695, 18.495], [4.814, 9.611, 18.554], [4.824, 7.245, 21.083], [3.076, 4.581, 22.19], [1.363, 1.67, 18.927], [1.326, 5.876, 22.558], [6.741, 1.563, 16.927], [6.657, 5.736, 18.494], [9.846, 7.099, 16.942], [4.819, 6.68, 18.969], [0.98, 8.385, 16.87], [2.914, 9.167, 16.878], [8.326, 3.438, 22.614], [8.659, 9.599, 14.79], [10.072, 5.828, 20.602], [7.515, 3.5, 15.236], [8.325, 1.994, 21.09], [3.167, 1.336, 16.838], [1.324, 3.434, 22.617], [3.067, 0.579, 20.603], [6.601, 7.043, 16.962], [3.075, 5.83, 20.603], [10.071, 0.578, 20.604], [2.972, 0.18, 18.514], [4.824, 8.685, 22.611], [6.572, 0.579, 20.603], [8.217, 3.032, 17.093], [4.844, 1.704, 18.874], [1.322, 0.626, 22.562], [6.577, 5.829, 20.6], [6.578, 3.108, 20.8], [3.073, 9.832, 22.188], [6.683, 0.088, 14.707], [9.894, 9.601, 17.013], [1.41, 2.914, 16.993], [8.488, 4.554, 18.409], [10.339, 0.746, 13.454], [7.54, 3.983, 11.762], [2.974, 10.365, 15.057], [10.098, 4.536, 16.249], [9.958, 8.751, 12.684], [6.69, 9.538, 16.836]]}, "structure_after_r2SCAN": {"cell_angstrom": [10.5, 10.5, 28.0], "elements": "O O O O O O O O O O Si O O Si O Si O Si Si Si O O Si O Si Si O O O O O O O O O Si Si Si Si O O O O Si Si Si Si O O O O O O Si O Si Si Si O Si Si O O O Si O O O O O O O Hf O O Hf O O O Hf Hf O Hf O Hf Hf Hf Hf O Hf O O Hf O O O Hf Hf Hf O O O O O O O O O O O O Hf Hf O Hf Hf O O O Hf O O Hf O O O O O Hf O O O O O O Hf O O Hf O O O O Hf Dy O Dy O O In In O O O", "tags": "0000001010011001100101110011100000010111111100110101001010111010101111111112112222111122112121221122222111122212112212111111212121221221221122221111111111", "positions_angstrom": [[5.554, 1.892, 6.359], [6.562, 4.452, 5.851], [10.26, 9.547, 7.796], [0.335, 1.472, 8.915], [4.855, 10.169, 7.723], [3.696, 0.195, 5.383], [1.662, 4.082, 14.861], [0.95, 10.071, 5.47], [1.626, 7.756, 11.962], [6.982, 8.707, 7.824], [5.445, 3.518, 6.653], [2.354, 5.218, 12.527], [2.014, 0.324, 12.093], [2.313, 3.588, 6.287], [0.058, 5.784, 8.062], [3.419, 7.693, 9.707], [-0.164, 4.946, 13.209], [0.138, 5.9, 6.447], [1.889, 1.726, 8.519], [2.883, 6.789, 12.288], [4.656, 7.613, 8.628], [2.089, 6.889, 9.211], [9.886, 9.622, 13.856], [7.978, 3.376, 9.278], [2.177, 0.62, 5.843], [10.296, 10.442, 9.125], [8.781, 2.448, 11.471], [1.784, 1.508, 14.381], [6.564, 1.477, 10.339], [8.821, 9.131, 5.766], [3.919, 3.954, 6.195], [5.776, 3.847, 8.243], [0.394, 7.495, 6.098], [2.238, 0.575, 7.451], [6.264, 9.827, 5.583], [3.075, 0.211, 10.846], [7.304, 8.705, 6.211], [1.065, 1.375, 12.94], [0.652, 6.152, 9.504], [1.133, 6.438, 15.171], [8.775, 0.511, 9.51], [6.773, 5.396, 10.476], [3.084, 9.267, 10.054], [0.958, 4.42, 12.088], [7.601, 5.665, 6.293], [6.919, 4.729, 9.047], [6.027, 0.164, 11.142], [3.609, 7.014, 13.694], [7.612, 5.646, 7.916], [3.902, 6.929, 11.056], [9.173, 5.46, 5.846], [6.831, 10.375, 12.469], [2.057, 3.175, 7.834], [10.387, 9.056, 6.254], [0.413, 9.624, 10.359], [5.102, 0.3, 6.239], [5.852, 3.341, 14.235], [5.566, 8.991, 8.589], [0.727, 4.871, 10.541], [0.228, 8.315, 11.317], [8.116, 1.912, 10.066], [7.103, 7.134, 5.756], [6.064, 3.884, 17.433], [1.957, 2.213, 5.42], [0.322, 5.06, 14.815], [1.336, 4.87, 5.937], [5.931, 9.418, 10.089], [5.876, 3.715, 12.7], [1.058, 2.818, 12.19], [10.173, 7.172, 10.31], [2.797, 1.435, 9.816], [4.476, 0.453, 11.569], [4.706, 2.571, 16.718], [9.754, 1.782, 16.71], [8.148, 6.938, 18.673], [1.179, 7.128, 20.794], [4.648, 9.416, 14.896], [1.043, 4.416, 18.142], [8.178, 5.762, 22.269], [9.929, 4.463, 21.898], [4.681, 1.879, 20.797], [4.681, 5.76, 22.266], [9.951, 5.587, 18.092], [8.113, 1.682, 18.678], [3.164, 5.475, 14.868], [8.148, 8.296, 17.028], [6.427, 9.712, 21.896], [6.431, 4.466, 21.896], [0.788, 9.248, 14.71], [6.443, 0.248, 18.247], [6.427, 8.239, 20.504], [3.278, 3.912, 17.168], [1.178, 1.877, 20.798], [1.25, 6.923, 18.44], [1.177, 8.568, 22.319], [8.177, 0.51, 22.273], [4.756, 8.283, 16.641], [9.889, 0.387, 18.222], [9.926, 9.714, 21.897], [2.93, 2.989, 20.512], [9.929, 2.989, 20.51], [8.176, 8.569, 22.316], [4.682, 3.319, 22.323], [8.123, 9.619, 18.566], [1.089, 9.564, 18.355], [3.462, 6.551, 16.497], [4.799, 4.332, 15.019], [4.675, 0.51, 22.268], [9.929, 8.239, 20.506], [2.928, 8.24, 20.506], [5.127, 1.921, 14.664], [8.178, 7.127, 20.791], [2.811, 5.568, 18.215], [4.664, 9.496, 18.278], [4.678, 7.128, 20.792], [2.93, 4.463, 21.899], [1.218, 1.559, 18.631], [1.179, 5.758, 22.267], [6.611, 1.444, 16.626], [6.509, 5.648, 18.196], [9.694, 6.99, 16.668], [4.674, 6.562, 18.69], [0.854, 8.257, 16.631], [2.769, 9.062, 16.609], [8.179, 3.32, 22.323], [8.508, 9.456, 14.673], [9.926, 5.71, 20.311], [7.342, 3.349, 14.911], [8.179, 1.877, 20.798], [3.057, 1.215, 16.592], [1.178, 3.317, 22.326], [2.921, 0.461, 20.312], [6.442, 6.936, 16.656], [2.929, 5.712, 20.312], [9.924, 0.461, 20.313], [2.825, 0.051, 18.252], [4.678, 8.568, 22.32], [6.426, 0.462, 20.312], [8.073, 2.942, 16.798], [4.724, 1.61, 18.599], [1.176, 0.509, 22.271], [6.43, 5.712, 20.309], [6.431, 2.99, 20.509], [2.927, 9.715, 21.897], [6.538, 0.053, 14.552], [9.794, 9.486, 16.783], [1.274, 2.737, 16.639], [8.33, 4.448, 18.137], [10.152, 0.624, 13.216], [7.591, 4.039, 11.761], [2.807, 10.307, 14.805], [9.863, 4.439, 15.967], [9.782, 8.618, 12.561], [6.52, 9.428, 16.578]]}, "notes_on_the_results": {"known_limit": "Where our DFT code holds a lanthanide's 4f shell in the core, it uses pslibrary's PAW files with an added f projector. That projector was set by agreement with VASP, so a repeat in VASP isn't wholly independent. "}, "run_times": ["melt and quench of 2 cells with the learned potential PET-MAD, 64 runs (154 atoms): 1,740 to 5,097 s each on 4 vCPUs (AMD EPYC, Intel Xeon).", "r²SCAN relaxation in our DFT code, 128 runs (154 atoms): 79 to 1,364 s each on 16 vCPUs (AMD EPYC, Intel Xeon).", "HSE06 single point in our DFT code, 4 runs (154 atoms): 399 to 471 s each on 16 vCPUs (AMD EPYC)."]}